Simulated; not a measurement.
{"formula": "YTi6Sn4", "space_group": "R-3m", "property": "phonon-limited electrical resistivity", "method": {"name": "An attempt at harmonic phonons and their coupling to each spin's electrons by linear response in PBEsol, without spin–orbit coupling", "program": "dft", "known_error": "It leaves out magnons and disorder of the spins, and in our tests it gave 0.24 to 0.79 times the measured resistivities of seven magnets that are ordered at 300 K, and Fe's current a polarisation of 21%, against 77% measured in a film (arXiv:2412.20531)."}, "notes": ["It's in PBEsol since we don't run r²SCAN's linear response on magnets.", "The remaining notes are on the crystal's structure and ground state.", "r²SCAN can give a metal moments that are too large, or that the real one lacks, and can choose the wrong order."], "structure": {"cell": {"a": 5.808, "c": 22.867}, "sites": [["Y", "3a", 0, 0, 0], ["Ti", "18h", 0.161, 0.839, 0.4379], ["Sn", "6c", 0, 0, 0.1288], ["Sn", "6c", 0, 0, 0.332]], "relaxed_in": "r²SCAN", "starting_structure": "a calculated one from the Open Quantum Materials Database"}, "values": {"resistivity_300K_microohm_cm": null}, "ground_state": {"method": "r²SCAN", "program": "dft", "energy_above_hull_meV_per_atom": 0, "magnetic_order": "ferromagnetic"}, "notes_on_the_results": {"notes": ["No value is given. PBEsol loses its moments, so the response would be of another state than the ground state's. Either state may be the real one."]}, "run_times": {"this_property": ["PBEsol single point, 3 runs (11 atoms): from 22 s (49 k-points, spin-polarised) to 57 s (500 k-points, spin-polarised) on 4 vCPUs (Intel Xeon), summing to 1.7 min.", "PBEsol relaxation (11 atoms, 196 k-points, 5 steps): 41 s on 4 vCPUs (Intel Xeon).", "Together these used 9.5 vCPU-minutes."]}}